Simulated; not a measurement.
{"formula": "Y5PtS4", "space_group": "I4/mmm", "property": "orbital make-up of the electronic states", "method": {"name": "r²SCAN, with Löwdin's projections of the states", "program": "our DFT code", "known_error": "In our tests on 61 crystals, our DFT code and VASP agreed within 0.05 eV on a centre and 1 point on a share nine times in ten, but another choice of orbitals often changes a share by 10 to 60% of itself, and typically moves a centre by 0.1 eV, or by 0.3 for an early metal's d and 0.7 for a metal's p."}, "notes": ["Our DFT code projects the states on free atoms' orbitals, made orthogonal by Löwdin's method, and our own script averages over energy, so counts and shares are approximate.", "A shell's centre is the mean energy of the middle 80% of its filled states, over all its element's atoms, and its marks are the means around their 10% and 90% points. Its count includes its share of the bonds, so a formally empty shell has one too.", "Energies are from the Fermi level, and states are counted down to −12 eV, or −17 for Y 4d and S 3p. A shell may have gaps between its marks, so its centre is a mean and needn't be a level. Weight in a distant band can pull a mark far out, and the centre too.", "Densities of states are of both spins, and are converged to about 5%, except beside narrow peaks and in dips. Those at the Fermi level are averaged over about 0.1 eV, so beside a steep edge they take in its tail.", "The rest of the states lies in shells that aren't named, such as most elements' outer s, or in no orbital, as between the atoms. Most metals' empty p shells aren't projected on, so their neighbours' counts and shares take in part of that weight.", "The d shell of Y is wide enough to take in part of the neighbours' states, so its weight in the filled states and at the Fermi level can be too high.", "These states are calculated without spin–orbit coupling, which would split Pt 5d."], "values": {"filled_shells": {"Y 4d": {"electrons_per_atom": 2.1, "centre_eV": null, "lower_mark_eV": null, "upper_mark_eV": -0.3}, "Pt 5d": {"electrons_per_atom": 9.0, "centre_eV": -3.61, "lower_mark_eV": -4.4, "upper_mark_eV": -3.1}, "S 3p": {"electrons_per_atom": 4.7, "centre_eV": -5.32, "lower_mark_eV": -6.4, "upper_mark_eV": -4.3}}, "states_at_the_fermi_level_per_eV_per_atom": 0.49, "mean_states_per_eV_per_atom_in_ranges_from_the_fermi_level": {"−1.5 to 0 eV": 0.32, "−0.3 to 0 eV": 0.52, "0 to 0.3 eV": 0.44, "0 to 1.5 eV": 0.52}, "shares_at_the_fermi_level_percent": {"Y 4d": 73, "S 3p": 6, "Pt 5d": 3, "the rest": 19}, "states_at_the_fermi_level_per_eV_per_atom_of_its_element": {"Y 4d": 0.72, "Pt 5d": 0.13, "S 3p": 0.07}}, "structure": {"cell": {"a": 3.933, "c": 28.367}, "sites": [["Y", "2a", 0, 0, 0], ["Y", "4e", 0, 0, 0.2026], ["Y", "4e", 0, 0, 0.399], ["Pt", "2b", 0, 0, 0.5], ["S", "4e", 0, 0, 0.105], ["S", "4e", 0, 0, 0.3009]], "relaxed_in": "r²SCAN", "starting_structure": "a calculated one from the Alexandria database"}, "ground_state": {"method": "r²SCAN", "program": "our DFT code", "energy_above_hull_meV_per_atom": 38, "magnetic_order": "none"}, "notes_on_the_results": {"notes": ["Part of Y 4d lies far down, among the s bands, which pull its lower mark down to −10.0 eV, and can pull its centre too, which comes out at −3.62 eV, so neither is given as a value.", "Within 1.5 eV of the Fermi level the density of states, per eV and atom and averaged over about 0.1 eV, is highest (0.66) at the upper end of that range. Within 1.5 eV of the Fermi level it is lowest (0.066) at the lower end of that range."]}, "run_times": {"this_property": ["Our DFT code, r²SCAN single point with density of states (10 atoms, 9×9×9 k-mesh, 17×17×17 k-mesh for the density of states): 27 s on 16 vCPUs (AMD EPYC)."]}}